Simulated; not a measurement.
{"formula": "Mg2Se3O8", "space_group": "C2/c", "property": "electric field gradients and quadrupole couplings", "method": {"name": "r²SCAN", "program": "dft", "known_error": "In our tests on 74 crystals, 83 quadrupole couplings of various elements lay typically 10% from the measured ones, and within 25% four times in five, though small ones can be far off."}, "notes": ["The gradients are for atoms at rest. Vzz is the tensor's principal value of largest size. A coupling is the size of eQVzz/h, for the isotope's tabulated quadrupole moment Q (Stone, IAEA, INDC(NDS)-0833, 2021). A site's number counts its element's sites in the structure's order.", "The remaining notes are on the crystal's structure and ground state.", "The gap in r²SCAN is typically 20 to 30% too narrow, by our tests."], "caution": "Some of these results are doubtful; see the notes after them.", "values": {"sites": {"Mg": {"Vzz_1e21_V_per_m2": -0.39, "asymmetry": 0.92, "Vzz_axis": "at 30° to its shortest bond (to O)", "isotope": "25Mg", "quadrupole_coupling_size_MHz": 1.88, "highest_NQR_line_MHz": 0.503}, "Se1": {"Vzz_1e21_V_per_m2": -40.9, "asymmetry": 0.83}, "Se2": {"Vzz_1e21_V_per_m2": -37.2, "asymmetry": 0.18}, "O1": {"Vzz_1e21_V_per_m2": 14.7, "asymmetry": 0.12, "isotope": "17O", "quadrupole_coupling_size_MHz": 9.1, "highest_NQR_line_MHz": 2.72}, "O2": {"Vzz_1e21_V_per_m2": 13.4, "asymmetry": 0.7, "isotope": "17O", "quadrupole_coupling_size_MHz": 8.29, "highest_NQR_line_MHz": 2.31}, "O3": {"Vzz_1e21_V_per_m2": 13.7, "asymmetry": 0.25, "isotope": "17O", "quadrupole_coupling_size_MHz": 8.5, "highest_NQR_line_MHz": 2.52}, "O4": {"Vzz_1e21_V_per_m2": 14.6, "asymmetry": 0.11, "isotope": "17O", "quadrupole_coupling_size_MHz": 9.06, "highest_NQR_line_MHz": 2.71}}}, "structure": {"cell": {"a": 12.593, "b": 5.251, "c": 11.558, "beta": 100.65}, "sites": [["Mg", "8f", 0.2355, 0.1637, 0.3567], ["Se", "4e", 0, 0.8831, 0.25], ["Se", "8f", 0.1463, 0.1405, 0.0682], ["O", "8f", 0.0773, 0.0771, 0.344], ["O", "8f", 0.1129, 0.1378, 0.637], ["O", "8f", 0.2035, 0.3171, 0.1875], ["O", "8f", 0.2421, 0.4929, 0.4664]], "relaxed_in": "r²SCAN", "starting_structure": "a guess, made by putting other elements into another crystal's structure, and relaxing or resizing it with learned potentials"}, "ground_state": {"method": "r²SCAN", "program": "dft", "energy_above_hull_meV_per_atom": 21, "magnetic_order": "none"}, "notes_on_the_results": {"notes": ["Where the asymmetry is near 1, Vzz's sign and axis say little.", "The remaining notes are on the crystal's structure and ground state.", "Learned potentials relaxed some other structures of this formula and put them higher, and DFT didn't calculate them, so one may still be lower."]}, "run_times": {"this_property": ["r²SCAN single point with electric field gradients (26 atoms, 98 k-points): 11 s on 16 vCPUs (AMD EPYC)."]}}